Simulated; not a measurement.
{"step": "MoCl5* + Si* → MoCl4* + SiCl*", "face": "tetragonal MoSi₂(110)", "about": "Part of a network of reactions for the thermal atomic layer deposition of MoSi2 on itself. The slab was cut from the crystal at rev-vdW-DF2's lattice (a = 3.215, c = 7.867 Å), and is 6.8 Å thick, with its lowest 50% of atoms held and Mo and Si outermost. In rev-vdW-DF2 its surface energy is 8% above that of the lowest face that was tried, (112), at chemical potentials midway between those of the film's equilibria with its two neighbouring solids. In rev-vdW-DF2's tests of this slab with Cl, CO and an adatom, a finer k-mesh than the energies' moved an energy of adsorption by up to 0.005 eV (0.2%), a wider cell (where the site was the same) by 0.007 eV (0.3%), and more held layers by 0.04 eV (2.1%), where the percentages are of those energies' mean size. The film is taken to be this form of the crystal, though it may grow in another, or be amorphous.", "method": "Plane-wave PAW DFT in our DFT code. rev-vdW-DF2 made the structures and vibrations, from starts that learned potentials proposed, and r²SCAN+rVV10, optB88-vdW and RPBE are single points on those structures. optB88-vdW is close kin to rev-vdW-DF2, so their agreement shows little, and RPBE has no dispersion, so it binds large fragments too weakly. A star marks what is adsorbed. Each fragment is alone in its cell on a clean face, where a film that grows is crowded and rough. Energies are electronic, with no zero-point energy unless they say so. The slab is Mo28Si56, with its lowest 42 atoms held, in a cell of 1.25 nm² by 25 Å, with a dipole correction. Its k-mesh is 2×2 shifted for structures and 3×3 for energies, which are extrapolated from a Gaussian smearing of 0.2 eV. Each energy had a search for lower electronic states. rev-vdW-DF2's also tested for a magnet, and the other methods have spin only where it found one. Wavenumbers are with the slab held still, so by the reduced mass the stretch of a bond to one of its atoms is too low, by up to about half where that atom is much the lighter. Reactants and products are each at their lowest found, and apart, from runs that aren't among those timed here. For a metal complex that any cycle doses, a whole silane, H2, O2, O3 and N2O, that is only among the forms in which it lands from the gas. Atoms count as bonded within 1.22 times the sum of their covalent radii plus 0.1 Å, and hollows of different stacking aren't told apart.", "search": "The learned potential PET-MAD began 18 scans and 40 guesses with the bonds half made, and refined the lowest, which it also tried at 24 other places. Another learned potential climbed from 32 copies of the lowest tops. DFT tried 3 of the lowest paths, and a lower one may exist. Moves between sites and conformers are taken to be faster than the step. One calculator jumped between all these structures, which is the likely cause of any warning on its trajectory's energy.", "known_errors": ["Against 15 barriers of small molecules on Ru, Rh, Ir and NiAl, derived from measurements (three are those of functionals that match molecular beams, one of them RPBE), the mean absolute error was 0.41 eV (46% of the mean size) in rev-vdW-DF2, 0.50 (55%) in r²SCAN+rVV10, 0.35 (39%) in optB88-vdW and 0.16 (18%) in RPBE. On average rev-vdW-DF2 put the 7 from the gas 0.56 eV (77%) too low, the 5 splittings on the surface 0.29 eV (31%) too low and the 3 recombinations 0.28 eV (22%) too high. In rev-vdW-DF2, 29 differences between them of over 0.2 eV (0.87 on average) were 58% off, and 86% had the right sign. So rev-vdW-DF2 missed our pass mark (0.2 eV and 25%, with differences under 50% off and 85% right in sign). RPBE met it. Trends between faces are barely tested. No measured case had a halogen, a precursor or a large ligand, or was on Mo or a silicide.", "In all 26 whole reactions that were checked against tabulated enthalpies (of metal halides, carbonyls and RuO₄), all four methods put the way from the gaseous precursor to the film too far uphill, by a mean 1.6 to 1.9 eV a molecule (47% to 57% of the mean size). Their spread doesn't show this error, and how it's shared among the steps is unknown.", "A random 162 steps were searched again on PET-MAD alone, about three times as hard and from another seed. In rev-vdW-DF2 its top was over 0.1 eV lower (about 14% of a typical barrier) in 24, and that much higher in 11. Only 10 of the lower ones were converged saddles that lead to the products, and those were at most 0.5 eV lower.", "As a test of the program alone, VASP made r²SCAN+rVV10 single points on the same structures for 1099 steps of smaller fragments without spin. Its barriers differed from our DFT code's by a mean 0.004 eV (0.6% of their mean size), and by at most 0.03."], "outcome": "The top is a saddle that was converged on DFT's forces, with a negative curvature along its mode. DFT relaxations from its two sides gave the structures before and after it. Those could stop at 0.05 eV/Å, so either may be a shelf and no true minimum.", "top_above_the_reactants_eV": {"rev-vdW-DF2": 0.74, "r²SCAN+rVV10": 0.79, "optB88-vdW": 0.71, "RPBE": 0.63, "range": "0.16 eV, 22% of their mean size (0.08 eV without RPBE)"}, "reaction_energy_eV": {"rev-vdW-DF2": -0.11, "r²SCAN+rVV10": -0.22, "optB88-vdW": -0.09, "RPBE": -0.34, "range": "0.25 eV, 132% of their mean size (0.13 eV without RPBE)", "signs": "agree"}, "rates": {"about": "By transition-state theory, at kT/h over the highest in free energy of the top and the two sides, with no tunnelling, diffusion or count of equivalent paths. Where two fragments meet, a constant is per site, and is to be multiplied by both coverages. The adsorbate's atoms vibrate harmonically on a rigid slab, with imaginary modes and those under 50 cm⁻¹ raised to that, which understates the entropy of what is loosely bound.", "°C": [200, 300, 400], "forward": {"rev-vdW-DF2_zero_point_change_to_the_top_eV": -0.01, "rev-vdW-DF2_prefactor_over_the_top_at_300_°C_per_s": "7.1e+12", "log10_rate_constant_per_s": {"rev-vdW-DF2": [5.0, 6.4, 7.4], "r²SCAN+rVV10": [4.6, 6.0, 7.1], "optB88-vdW": [5.4, 6.7, 7.7], "RPBE": [6.3, 7.4, 8.3], "range": [1.7, 1.4, 1.2], "range_without_RPBE": [0.8, 0.7, 0.6]}}, "backward": {"rev-vdW-DF2_zero_point_change_to_the_top_eV": -0.01, "rev-vdW-DF2_prefactor_over_the_top_at_300_°C_per_s": "1.1e+12", "log10_rate_constant_per_s": {"rev-vdW-DF2": [3.0, 4.6, 5.7], "r²SCAN+rVV10": [1.4, 3.2, 4.6], "optB88-vdW": [3.6, 5.1, 6.1], "RPBE": [1.8, 3.6, 4.9], "range": [2.2, 1.9, 1.5], "range_without_RPBE": [2.2, 1.9, 1.5]}}}, "in_rev-vdW-DF2": {"apart": {"MoCl5*": "Mo to 2 Mo and 2 Si; Cl to 1 Mo and 1 Si (×2); Cl to 1 Mo (×2)", "Si*": "Si to 2 Mo and 2 Si", "MoCl4*": "Mo to 2 Mo and 2 Si; Cl to 1 Mo (×4)", "SiCl*": "Si to 2 Mo and 2 Si"}, "along_the_path": {"before": {"eV_against_the_top_on_the_structures_mesh": -0.57, "parting_Mo1–Cl6_Å": 2.54, "forming_Cl6–Si7_Å": 3.71, "bonded": "Mo to 2 Mo and 2 Si; Cl to 1 Mo and 1 Si (×2); Cl to 1 Mo (×2); Si to 2 Mo and 2 Si"}, "top": {"eV_against_the_top_on_the_structures_mesh": 0.0, "parting_Mo1–Cl6_Å": 3.8, "forming_Cl6–Si7_Å": 2.39, "bonded": "Mo to 2 Mo and 2 Si; Cl to 1 Mo (×4); Si to 2 Mo and 2 Si"}, "after": {"eV_against_the_top_on_the_structures_mesh": -0.13, "parting_Mo1–Cl6_Å": 4.69, "forming_Cl6–Si7_Å": 2.19, "bonded": "Mo to 2 Mo and 2 Si; Cl to 1 Mo (×4); Si to 2 Mo and 2 Si"}}, "at_the_top": {"bonds_to_the_slab_Å": {"Mo1–Si(s)": [2.55, 2.56], "Mo1–Mo(s)": [3.12, 3.13], "Cl3–Mo(s)": [2.83], "Cl4–Mo(s)": [2.46], "Cl5–Mo(s)": [2.45], "Cl6–Mo(s)": [2.54], "Si7–Si(s)": [2.31, 2.32], "Si7–Mo(s)": [2.83, 3.15]}, "own_bonds_Å": {"Mo1–Cl2": 2.34, "Mo1–Cl3": 2.45, "Mo1–Cl4": 2.44, "Mo1–Cl5": 2.44, "Cl6–Si7": 2.39}, "bader_charge_e": -1.07, "bader_charges_e": {"Mo1": 1.18, "Cl2": -0.49, "Cl3": -0.51, "Cl4": -0.53, "Cl5": -0.52, "Cl6": -0.59, "Si7": 0.4}, "work_function_eV": {"clean": 4.45, "with_it": 5.51}, "d_band_centre_of_the_bonded_atoms_when_clean_eV": -0.11, "moment_of_the_cell_μB": 0.95, "largest_move_of_a_slab_atom_Å": 0.21, "wavenumbers_cm-1": "36i 54 69 70 75 90 121 127 141 159 161 181 239 242 248 250 280 282 293 304 354", "structure_Å": "Mo1 0.00 0.00 2.16; Cl2 -0.70 0.13 4.39; Cl3 2.39 -0.50 2.37; Cl4 0.43 2.38 2.45; Cl5 -0.53 -2.36 2.43; Cl6 -3.71 0.74 2.52; Si7 -5.51 2.17 1.86; Si(s) 1.22 -0.24 -0.08; Si(s) -1.40 0.27 0.04; Mo(s) -0.49 -2.20 -0.01; Mo(s) 0.37 2.22 0.00; Mo(s) 3.73 -0.75 -0.10; Mo(s) -3.95 0.73 -0.01; Si(s) -6.65 1.14 0.13; Si(s) -4.70 3.40 0.09; Mo(s) -7.37 3.78 -0.10"}}, "run_times": ["a search for a fragment's poses with the learned potential PET-MAD (90 atoms): 1,085 s on 16 vCPUs (Intel Xeon).", "a search for a step's saddles with the learned potential PET-MAD (91 atoms): 859 s on 16 vCPUs (AMD EPYC).", "rev-vdW-DF2 search for a saddle and its ends in our DFT code, with the learned potential PET-MAD choosing the steps (91 atoms): 2,368 s on 16 vCPUs (Intel Xeon).", "rev-vdW-DF2 relaxation of a slab in our DFT code (84 atoms): 23 s on 16 vCPUs (AMD EPYC).", "rev-vdW-DF2 single point on a slab in our DFT code, with a search for lower electronic states, 3 runs (84 to 91 atoms): 23 to 313 s each on 16 vCPUs (AMD EPYC).", "r²SCAN+rVV10 single point on a slab in our DFT code, with a search for lower electronic states, 2 runs (84 to 91 atoms): 89 to 375 s each on 16 vCPUs (AMD EPYC).", "optB88-vdW single point on a slab in our DFT code, with a search for lower electronic states, 2 runs (84 to 91 atoms): 34 to 176 s each on 16 vCPUs (AMD EPYC).", "RPBE single point on a slab in our DFT code, with a search for lower electronic states, 2 runs (84 to 91 atoms): 37 to 231 s each on 16 vCPUs (AMD EPYC).", "searches for saddles and their ends with a learned potential, and not DFT (91 atoms): 35 s on one shared H100.", "rev-vdW-DF2 force constants of an adsorbate by finite differences in our DFT code, 2 runs (91 atoms): 511 to 1,102 s each on 16 vCPUs (AMD EPYC, Intel Xeon)."]}